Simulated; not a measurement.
{"formula": "Ba5Al2Se8", "space_group": "Cmce", "property": "refractive index and optical absorption", "method": {"name": "r²SCAN+rVV10 by independent particles, moved to HSE06's gap, without excitons, local fields, phonons or spin–orbit coupling", "program": "dft", "known_error": "In our tests on 54 crystals with direct gaps over 1.2 eV, it missed the refractive index measured below the gap by 3% on average, while Abbe numbers were about a quarter too high, and absorption near the edge was often only half the measured."}, "notes": ["The onsets share the error of HSE06's gap. In our tests on 150 semiconductors to which it gave 1 to 4 eV, HSE06 missed the measured gap by 0.3 eV on average, and was up to about 1 eV too narrow in ionic ones.", "Coordinates of k are in the reciprocal axes of the conventional cell.", "The remaining notes are on the crystal's structure and ground state.", "The gap in r²SCAN+rVV10 is typically 20 to 30% too narrow, by our tests."], "caution": "Some of these results are doubtful; see the notes after them.", "values": {"refractive_index_at_long_wavelengths": 2.32, "electronic_permittivity": 5.37, "refractive_index_at_589_nm": 2.44, "refractive_index_at_589_nm_by_polarisation": {"along a": 2.45, "along b": 2.42, "along c": 2.44}, "birefringence_at_long_wavelengths": 0.024, "birefringence_at_589_nm": 0.032, "abbe_number": 15, "onset_of_direct_absorption_at_1_per_μm_eV": 3.46, "onset_above_band_gap_eV": 0.3, "onset_of_direct_absorption_at_10_per_μm_eV": 4.13, "direct_absorption_at_589_nm_per_μm": 0, "efficiency_of_an_ideal_solar_cell_0.5_μm_thick_by_direct_absorption_percent": 1.7}, "structure": {"cell": {"a": 23.419, "b": 12.493, "c": 12.248}, "sites": [["Ba", "8e", 0.25, 0.2447, 0.25], ["Ba", "16g", 0.0971, 0.1581, 0.5054], ["Ba", "16g", 0.1007, 0.0055, 0.8444], ["Al", "8d", 0.2501, 0, 0], ["Al", "8f", 0, 0.1854, 0.2306], ["Se", "8f", 0, 0.0251, 0.3472], ["Se", "8f", 0, 0.146, 0.0347], ["Se", "16g", 0.0926, 0.246, 0.7574], ["Se", "16g", 0.187, 0.0005, 0.651], ["Se", "16g", 0.188, 0.1505, 0.0032]], "relaxed_in": "r²SCAN+rVV10", "starting_structure": "a calculated one from the Materials Cloud three-dimensional crystals database, as copied in the data set Massive Atomic Diversity"}, "ground_state": {"method": "r²SCAN+rVV10", "program": "dft", "energy_above_hull_meV_per_atom": 0, "magnetic_order": "none"}, "notes_on_the_results": {"notes": ["Every transition is moved up by 0.49 eV, which makes the least direct gap 3.16 eV, as in HSE06. That is also its band gap.", "The transition across r²SCAN+rVV10's least direct gap, at the zone-boundary point k = (1, 0, 0), is forbidden or nearly so: its Kane energy 2|p|²/m is under 0.01 eV. The first transition at that point whose mean Kane energy is 1 eV or more lies 0.97 eV higher.", "Some polarisation reaches 1 per μm at 3.36 eV, and at 3.55 eV all of them do, a spread of 0.19 eV. By axis, it is first reached at 3.55 eV along a, 3.36 eV along b and 3.43 eV along c. In between, the strongest absorption falls back to 1.3 per μm, at 3.44 eV.", "Up to 10 eV, the mean ε₂, smoothed by 0.1 eV, has a peak of 9.1 at 6.6 eV.", "Sunlight (AM1.5G) offers 1.2 mA/cm² above the band gap of 3.16 eV, of which a film 500 nm thick on a mirror, with no reflection at its front, absorbs 0.6. With only the radiative loss of a perfect absorber with that gap, a film's efficiency would be 1.7%.", "Spin–orbit coupling, which is left out, narrows the band gap by 0.05 eV, and may move the onsets by as much."]}, "run_times": {"this_property": ["HSE06 single point (60 atoms, 4 k-points): 37 s on 32 vCPUs (Intel Xeon).", "r²SCAN+rVV10 single point with independent-particle optics (60 atoms, 16 k-points, 8-point k-mesh for the optics, 780 bands, k·p interpolation between the k-points): 4.4 min on 16 vCPUs (Intel Xeon).", "r²SCAN+rVV10 single point with independent-particle optics (60 atoms, 16 k-points, 1 k-point for the optics, 230 empty bands): 2.8 min on 16 vCPUs (Intel Xeon).", "Together these used 2.3 vCPU-hours."]}}